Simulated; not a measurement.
{"property": "adsorption energy", "adsorbate": "Pt(MeCp)Me3", "adsorbate_name": "trimethyl(methylcyclopentadienyl)platinum", "adsorbate_formula": "C9H16Pt", "surface": "bare anatase TiO₂(101)", "series": ["Adsorption of Pt(MeCp)Me3 on bare oxides, changing the oxide"], "definition": "The energy of the slab with one adsorbate, less those of the relaxed clean slab and the free adsorbate, so that a negative one means binding. It has no zero-point, thermal or spin–orbit term.", "method": "Plane-wave PAW DFT, with a dipole correction and Gaussian smearing of 0.01 eV, extrapolated to none. r²SCAN+rVV10 relaxed the slabs at a cutoff of 570 eV with the Γ point. rev-vdW-DF2, RPBE-D3, HSE06-D3 and ωB97M-V are self-consistent single points on those structures, at 510 eV (570 for ωB97M-V). D3 is the dftd3 library's, with zero damping for RPBE and Becke–Johnson damping for HSE06. The free adsorbate is in a box, at Γ, relaxed from a conformer that the learned potential OrbMol chose. The DFT code's cutoffs are the middle of a smooth edge, and its single points have its search for lower electronic states. The slab's runs have no spin, and that with the adsorbate was tested for a magnetic state.", "slab": "The slab was cut from the bulk crystal, with 4 corrugated layers, of which the lowest is held. Its back is bare and relaxed. Its cell has 96 O and 48 Ti, and one adsorbate on one side, which is 0.86 per nm².", "search": "The learned potential PET-MAD with D3 and another learned potential proposed poses from 240 starts and 48 further moves. DFT took a few steps in 14 trials, and went on to relax 4. The search was for the whole molecule, and didn't look for its reactions, whose products may lie much lower. A further search with PET-MAD, from 80 more starts, let the molecule's ligands slip on its metal, and DFT's trials include its best whole poses. Starts were put in contact, so a barrier may lie between the gas and a structure here.", "known_errors": "Against 25 measured energies of small molecules on bare MgO, TiO₂ and ZnO, r²SCAN+rVV10 passed our check. It missed them by 0.12 eV on average (20% of their mean), always binding too strongly, and changes between like cases by 0.08 eV (23%). The other methods' errors in the energies were 9% in rev-vdW-DF2, 17% in RPBE-D3, 24% in HSE06-D3 and 19% in ωB97M-V. None of those adsorbates had Pt, so this case counts as unchecked. In 76 adsorptions of molecules on silicon and, less often, its oxide and nitride, mostly weak ones, the mean differences from our values corrected to CCSD(T) were 8% (0.05 eV) for r²SCAN+rVV10, 10% for rev-vdW-DF2, 12% for ωB97M-V, 15% for RPBE-D3 and 17% for HSE06-D3. In 70 random cases, two searches that were at least as thorough as this one differed by over 0.05 eV in five (by up to 1.2 eV, or about 50%), and in a sixth only one of them found a minimum with the molecule whole. So a lower structure is missed in a few per cent or more. In 25 cases, 1.3 to 2 times the area moved the energy by 0.02 eV on average (1%), and 0.19 at most. In 27 cases on nine crystalline faces, a slab half as thick again moved it by 0.01 eV on average (1%) and 0.08 at most, but on rutile TiO₂(110) the thickness moved it by up to 0.3 eV (12%).", "adsorption_energy_eV": {"r²SCAN+rVV10": -0.89, "rev-vdW-DF2": -0.67, "RPBE-D3": -0.93, "HSE06-D3": -1.1, "ωB97M-V": -0.94}, "agreement": "The 5 functionals agree on the sign. They span 0.43 eV, or 48% of r²SCAN+rVV10's value.", "log10_of_the_desorption_rate_per_s": {"about": "Only an estimate, which takes the binding energy for the barrier. Its prefactor of 1e16 per second is assumed, and could be off by two or three powers of ten. Each 0.1 eV of error in the energy is about another, and r²SCAN+rVV10 mostly binds too strongly, so the true rate is probably higher, and may lie outside the range. A reaction may come first.", "150 °C": {"r²SCAN+rVV10": 5, "range_over_the_functionals": [3, 8]}, "300 °C": {"r²SCAN+rVV10": 8, "range_over_the_functionals": [6, 10]}}, "in_r²SCAN+rVV10": {"geometry": {"about": "A bond here is a distance within 0.4 Å of the sum of two covalent radii, or 0.3 Å with H, and a partial one within about 0.7 Å.", "binding": "Its C is near enough to the surface's Ti for a long or partial bond.", "bonds_to_the_surface": {"adsorbate C (which had bonds to 3 H and 1 Pt) to surface Ti (which had bonds to 5 O)": {"ang": [2.96], "bond_index_ICOBI": [0.05]}}, "height_of_its_lowest_C_over_the_outermost_O_ang": 1.98, "its_most_changed_bonds_free_and_adsorbed_ang": {"Pt–C": [[2.332, 2.307], [2.328, 2.31], [2.325, 2.308], [2.349, 2.335]], "C–C": [[1.421, 1.433], [1.428, 1.42], [1.431, 1.436], [1.434, 1.43]]}, "largest_move_in_the_slab_but_for_H_ang": {"O": 0.1}, "shortest_distance_to_its_periodic_images_ang": 4.26}, "parts_of_the_energy_eV": {"straining_the_slab": 0.07, "straining_the_adsorbate": 0.04, "between_its_periodic_images_without_the_slab": -0.01, "joining_the_two_in_those_shapes": -0.99}, "rVV10's_term_within_the_whole_eV": -0.53, "bader_charges_e": {"net_on_the_adsorbate's_atoms": 0.05, "at_its_closest_bonds_before_and_after": {"adsorbate C (which had bonds to 3 H and 1 Pt)": [-0.07, -0.12], "surface Ti (which had bonds to 5 O)": [2.29, 2.3]}}, "dipole_of_the_free_adsorbate_debye": 1.8, "shift_of_the_vacuum_level_on_adsorption_eV": -0.65, "other_relaxed_structures": [{"binding": "Its H is near enough to the surface's Ti for a long or partial bond.", "closest_bonds": ["adsorbate H (which had bonds to 1 C) to surface Ti (which had bonds to 5 O), 2.36 Å"], "energy_from_the_same_zero_eV": -0.87}, {"binding": "1 of its C is bonded to 1 Ti of the surface; its Pt is bonded to 1 O of the surface. Within the adsorbate 3 Pt–C bonds opened.", "closest_bonds": ["adsorbate C (which had bonds to 2 C, 1 H and 1 Pt) to surface Ti (which had bonds to 5 O), 2.54 Å", "adsorbate Pt (which had bonds to 8 C) to surface O (which had bonds to 2 Ti), 2.28 Å"], "energy_from_the_same_zero_eV": -0.78}], "structure": {"about": "In Å, from the slab's nearest atom, with z along the outward normal.", "cell_ang": [[11.325, 0.0, 0.0], [0.0, 10.247, 0.0], [0.0, 0.0, 34.0]], "adsorbate": ["Pt 1.74 -3.42 3.25", "C 1.19 -5.67 3.07", "C 2.55 -5.60 3.48", "C 3.72 -6.12 2.73", "C 2.58 -4.96 4.76", "C 1.24 -4.66 5.14", "C 0.38 -5.08 4.10", "H 0.82 -6.07 2.14", "H 4.64 -5.64 3.05", "H 3.61 -5.95 1.66", "H 3.83 -7.20 2.89", "H 3.47 -4.78 5.35", "H 0.94 -4.16 6.05", "H -0.70 -4.98 4.09", "C 3.28 -2.75 2.05", "H 4.20 -2.69 2.63", "H 3.05 -1.76 1.66", "H 3.41 -3.49 1.25", "C 1.86 -1.56 4.13", "H 2.69 -1.55 4.83", "H 0.92 -1.36 4.66", "H 2.01 -0.77 3.39", "C 0.40 -2.53 1.97", "H -0.54 -2.31 2.49", "H 0.81 -1.59 1.59", "H 0.20 -3.26 1.17"], "nearest_atoms_of_the_slab": ["O 0.00 0.00 0.00", "O 3.76 -0.01 0.00", "Ti -0.01 -1.63 -0.83", "O 1.89 -5.15 -0.05", "Ti 3.78 -1.64 -0.84", "O 1.89 -2.12 -0.76", "O -0.01 -3.58 -1.44", "O 3.77 -7.25 -0.67", "O 3.78 -3.59 -1.44", "O 5.65 -5.16 -0.01", "O -1.90 -2.15 -0.64", "O -1.88 -5.15 -0.01", "O 0.00 -7.25 -0.66", "Ti 1.89 -3.96 -1.48", "Ti 1.89 -6.75 -0.92", "O 5.67 -2.15 -0.64", "Ti 5.66 -6.76 -0.89", "Ti -1.88 -3.98 -1.43", "Ti 5.66 -3.98 -1.43"]}}, "orbital_levels_from_the_vacuum_eV": {"about": "A thin slab's edges differ from a thick crystal's, and may be those of either face. An empty level within 1.2 eV of the vacuum is left out.", "r²SCAN+rVV10": {"clean_slab_over_the_whole_zone": {"highest_filled": -7.73, "lowest_empty": -4.96}, "free_adsorbate": {"highest_filled": -5.28}, "clean_slab_on_the_mesh": {"highest_filled": -7.85, "lowest_empty": -4.96}, "with_the_adsorbate_on_the_mesh": {"highest_filled": -5.31, "lowest_empty": -4.31, "shares_of_those_on_the_adsorbate": [0.98, 0.0]}}, "HSE06": {"clean_slab_over_the_whole_zone": {"highest_filled": -8.46, "lowest_empty": -4.55}, "free_adsorbate": {"highest_filled": -5.83}, "clean_slab_on_the_mesh": {"highest_filled": -8.58, "lowest_empty": -4.55}, "with_the_adsorbate_on_the_mesh": {"highest_filled": -5.82, "lowest_empty": -3.93, "shares_of_those_on_the_adsorbate": [0.98, 0.0]}}}, "runs_below": "They are those on the slab with its adsorbate, and any that ran out of memory. The references' had like inputs, and are left out with their warnings. The first steps were stopped after six on purpose, which the DFT code can call a failure.", "run_times": ["relaxations with a learned potential, and not DFT (170 atoms): 41 s on one shared H100.", "search for poses with the learned potential PET-MAD-S 1.6.0 and D3, 2 runs (170 atoms): 1,618 to 1,929 s each on 16 vCPUs (AMD EPYC, Intel Xeon).", "r²SCAN+rVV10 first steps from several poses in the DFT code, 4 runs (170 atoms): 383 to 877 s each on 8 vCPUs (AMD EPYC, Intel Xeon).", "r²SCAN+rVV10 relaxation, 6 runs (170 atoms): 200 to 432 s each on 8 vCPUs (AMD EPYC).", "r²SCAN+rVV10 single point, 2 runs (170 atoms): 513 to 609 s each on 8 vCPUs (AMD EPYC).", "run in the DFT code that needed more memory: 229 s on 8 vCPUs (AMD EPYC).", "r²SCAN+rVV10 single point (170 atoms): 226 s on 16 vCPUs (AMD EPYC).", "rev-vdW-DF2 and RPBE single points (170 atoms): 88 s on 8 vCPUs (AMD EPYC).", "HSE06 single point (170 atoms): 19 s on one H200.", "ωB97M-V single point (170 atoms): 31 s on one H200."]}